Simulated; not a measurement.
{"material": "P-3m1 Sc₂C(0001) on P6₃/mmc Nb₂GaC(0001)", "family": "joints between two conductors", "design": {"substrate": "Nb2GaC", "film": "Sc2C", "fit": 1}, "method": "One abrupt interface between two stoichiometric slabs in vacuum, at 0 K, with the film strained to the substrate. Indices are on the axes of each space group's standard setting. Each crystal was relaxed beforehand in r²SCAN+rVV10 in VASP. The learned potential PET-MAD ranked its faces and endings, and with D3 chose the arrangement, and but for magnetic metals and some other magnets set the film's thinning and inner displacements and each slab's far face, which DFT holds as they are. r²SCAN+rVV10 in our DFT code (PAW, 480 eV, dipole correction) relaxed up to 6 Å on each side of the interface, and the same atoms of each slab alone, for up to three pairs of endings. The values are those of the pair with the highest work of separation less the cost of its two cuts, which is the potential's less what the bare slabs gain in DFT.", "check_against_measurements": {"summary": "The works were compared with published values for 30 pairs. The 6 pairs of solid elements, whose values rest on estimated surface energies, were 0.27 J/m² off (root mean square), but the 24 of a metal on a carbide, nitride or boride, mostly measured as liquid drops and then raised by 28% (the median by which the solid metals' calculated surface energies exceed their liquids' measured surface tensions), were 1.3 J/m² too high on average, and their differences hardly beat predicting none (1.15 against 1.26 J/m²). The work functions of 41 faces, nearly all of elements, were 0.31 eV off, and 0.11 eV too low on average. Works between other compounds, and the distance, are unchecked. About a fifth of the library was added after this comparison: most of its magnets, ordered alloys and semimetals, every crystal of over 24 atoms, and those with Pr, Nd or a noble gas.", "properties": {"work of separation": {"bar": "missed, with an error in a change of 1.18 J/m², against a bar of 0.45 and 1.44 for predicting no change", "least_change_taken_as_resolved": "1.45 J/m²"}, "contact potential": {"bar": "missed, with an error in a change of 0.41 eV, against a bar of 0.30 and 0.82 for predicting no change", "least_change_taken_as_resolved": "0.45 eV"}}}, "warnings": ["Nothing tests how far the two crystals would react in time, or whether this interface could be grown. Other faces, endings or oxygen contents can give very different values."], "caution": "Some of these results are doubtful; see the notes after them.", "substrate": {"formula": "Nb2GaC", "space_group": "P6_3/mmc", "lattice_lengths_A": [3.126, 3.126, 13.54], "face": "(0001)", "cells_in_the_ending": 1, "outer_planes_before_relaxing": "Ga, Nb at 2.2 Å", "on_the_relaxed_bare_face": "each element's outermost atom lies at a depth of 0.0 Å for Ga, 2.2 Å for Nb and 3.4 Å for C", "bare_work_function_eV": 4.35}, "film": {"formula": "Sc2C", "space_group": "P-3m1", "lattice_lengths_A": [3.322, 3.322, 5.645], "face": "(0001)", "cells_in_the_ending": 1, "outer_planes_before_relaxing": "Sc, C at 1.2 Å, Sc at 2.5 Å", "on_the_relaxed_bare_face": "each element's outermost atom lies at a depth of 0.0 Å for Sc and 1.1 Å for C", "note": "The lattice lengths are the unstrained crystal's, and the bare levels the strained film's.", "bare_work_function_eV": 4.35}, "fit": "12 cells of Sc₂C(0001) on 13 of Nb₂GaC(0001), with [01-10] along [7-5-20], in 110.0 Å² and 212 atoms; the film is strained by −2.1% and −2.1% in the plane and +0.6% along its normal", "values": {"work_of_separation_J_per_m2": 3.41, "shortest_distance_across_A": 2.81, "contact_potential_eV": 0.0}, "standard_errors": {}, "definitions": {"work_of_separation_J_per_m2": "The energy to part the interface into two relaxed slabs, with the film still strained.", "shortest_distance_across_A": "The shortest distance between an atom of the substrate and one of the film.", "contact_potential_eV": "The film's work function less the substrate's, on the bare faces that join."}, "search": ["the learned potential PET-MAD, with D3's dispersion, relaxed 32 placings of 2 pairs of endings, and has a work of separation of 3.36 J/m² for this one", "Nb₂GaC ends, before relaxing and in one cell of its face, in Ga, Nb at 2.2 Å", "Sc₂C ends, before relaxing and in one cell of its face, in Sc, C at 1.2 Å, Sc at 2.5 Å"], "other_endings": ["in the same DFT with Nb₂GaC ending in Nb, C at 1.2 Å, Nb at 2.5 Å, which ranks 0.30 J/m² behind: contact potential −0.42 eV and work of separation 3.16 J/m², with a bare work function of 4.77 eV for Nb₂GaC and Sc–Nb nearest across (its joined cell's furthest atom, of Sc, moved 0.09 Å; less sure, for a rearranged bare slab)"], "bonding": "shortest distance across 2.81 Å (Sc–Ga, the film's atom first); contacts within 1.17 times their covalent radii and 0.7 Å of both atoms' shortest: Sc–Ga 30.0 per nm² at 2.81–3.14 Å", "structure": {"cell_A": [[-3.126, 10.829, 0.0], [-7.815, -8.122, 0.0], [0.0, 0.0, 40.32]], "symbols": "Nb C Nb Ga Nb C Nb Ga Nb C Nb Ga Nb C Nb Ga Nb C Nb Ga Nb C Nb Ga Nb C Nb Ga Nb C Nb Ga Nb C Nb Ga Nb C Nb Ga Nb C Nb Ga Nb C Nb Ga Nb C Nb Ga Nb C Nb Ga Nb C Nb Ga Nb C Nb Ga Nb C Nb Ga Nb C Nb Ga Nb C Nb Ga Nb C Nb Ga Nb C Nb Ga Nb C Nb Ga Nb C Nb Ga Nb C Nb Ga Nb C Nb Ga Nb C Nb Ga Sc C Sc Sc C Sc Sc C Sc Sc C Sc Sc C Sc Sc C Sc Sc C Sc Sc C Sc Sc C Sc Sc C Sc Sc C Sc Sc C Sc Sc C Sc Sc C Sc Sc C Sc Sc C Sc Sc C Sc Sc C Sc Sc C Sc Sc C Sc Sc C Sc Sc C Sc Sc C Sc Sc C Sc Sc C Sc Sc C Sc Sc C Sc Sc C Sc Sc C Sc Sc C Sc Sc C Sc Sc C Sc Sc C Sc Sc C Sc Sc C Sc Sc C Sc", "substrate_atoms": 104, "positions_from_the_learned_potential_A": [[-6.25, -3.61, 6.5], [-6.25, -5.42, 7.66], [-4.69, -4.51, 8.87], [-6.25, -3.61, 11.04], [-4.68, -4.51, 13.2], [-6.26, -5.41, 14.39], [-6.23, -3.64, 15.66], [-6.86, 5.85, 17.85], [-7.81, -0.9, 6.5], [-7.81, -2.71, 7.66], [-6.25, -1.8, 8.87], [-7.82, -0.9, 11.04], [-6.24, -1.82, 13.2], [-7.79, -2.74, 14.43], [-7.81, -0.94, 15.61], [-6.03, -1.82, 17.83], [-9.38, 1.8, 6.5], [-9.38, -0.0, 7.66], [-7.81, 0.9, 8.87], [-9.38, 1.8, 11.04], [-7.82, 0.89, 13.2], [-9.37, 0.03, 14.43], [-9.36, 1.83, 15.66], [-8.23, 0.59, 17.84], [-4.69, -0.9, 6.5], [-4.69, -2.71, 7.66], [-3.12, -1.8, 8.87], [-4.69, -0.9, 11.04], [-3.12, -1.81, 13.19], [-4.67, -2.73, 14.43], [-4.67, -0.94, 15.62], [-2.97, -1.77, 17.84], [-6.25, 1.8, 6.5], [-6.25, -0.0, 7.66], [-4.69, 0.9, 8.87], [-6.25, 1.8, 11.04], [-4.7, 0.89, 13.19], [-6.25, -0.03, 14.41], [-6.28, 1.76, 15.63], [-4.73, 0.73, 17.84], [-7.81, 4.51, 6.5], [-7.81, 2.71, 7.66], [-6.25, 3.61, 8.87], [-7.82, 4.51, 11.04], [-6.25, 3.6, 13.2], [-7.82, 2.7, 14.39], [-7.81, 4.51, 15.6], [-7.16, 3.0, 17.85], [-3.12, 1.8, 6.5], [-3.12, -0.0, 7.66], [-1.56, 0.9, 8.87], [-3.13, 1.8, 11.04], [-1.57, 0.91, 13.19], [-3.13, -0.0, 14.4], [-3.17, 1.8, 15.63], [-1.69, 1.01, 17.84], [-4.69, 4.51, 6.5], [-4.69, 2.71, 7.66], [-3.12, 3.61, 8.87], [-4.69, 4.51, 11.04], [-3.15, 3.61, 13.2], [-4.72, 2.7, 14.43], [-4.72, 4.51, 15.66], [-3.26, 3.42, 17.83], [-6.25, 7.22, 6.5], [-6.25, 5.41, 7.66], [-4.69, 6.32, 8.87], [-6.25, 7.22, 11.04], [-4.68, 6.32, 13.2], [-6.25, 5.42, 14.39], [-6.19, 7.22, 15.63], [-4.24, 6.12, 17.85], [-7.81, -6.32, 6.5], [-10.94, 2.71, 7.66], [-9.37, 3.61, 8.87], [-7.82, -6.32, 11.04], [-9.39, 3.61, 13.2], [-7.81, -8.09, 14.43], [-7.84, -6.27, 15.63], [-6.32, -6.13, 17.85], [-1.56, 4.51, 6.5], [-1.56, 2.71, 7.66], [-7.81, -4.51, 8.87], [-1.56, 4.51, 11.04], [-7.82, -4.51, 13.2], [-1.59, 2.71, 14.41], [-1.6, 4.52, 15.61], [-7.88, -4.01, 17.85], [-3.12, 7.22, 6.5], [-3.12, 5.41, 7.66], [-9.37, -1.8, 8.87], [-3.13, 7.22, 11.04], [-9.38, -1.81, 13.21], [-3.16, 5.41, 14.43], [-3.1, 7.24, 15.62], [-9.39, -1.81, 17.82], [-1.56, -0.9, 6.5], [-4.69, 8.12, 7.66], [-3.12, 9.02, 8.87], [-1.56, -0.9, 11.04], [-3.12, 9.04, 13.2], [-4.67, 8.14, 14.41], [-1.55, -0.87, 15.62], [-3.23, 9.25, 17.83], [-6.54, -5.87, 33.82], [-7.06, -4.07, 32.62], [-5.23, -4.52, 31.34], [-6.56, -5.85, 28.31], [-7.08, -4.04, 27.06], [-5.26, -4.49, 25.81], [-6.51, -5.89, 22.65], [-7.07, -4.07, 21.48], [-5.31, -4.48, 20.17], [-2.63, -1.81, 33.82], [-3.15, -0.01, 32.62], [-1.32, -0.46, 31.34], [-2.65, -1.78, 28.31], [-3.17, 0.02, 27.06], [-1.35, -0.43, 25.81], [-2.66, -1.82, 22.71], [-3.14, 0.0, 21.51], [-1.35, -0.52, 20.23], [-10.44, 1.8, 33.82], [-7.84, -7.23, 32.62], [-9.14, 3.15, 31.34], [-10.47, 1.82, 28.31], [-7.86, -7.2, 27.06], [-9.16, 3.18, 25.81], [-10.43, 1.78, 22.69], [-7.81, -7.27, 21.45], [-9.11, 3.08, 20.17], [-7.32, 2.7, 33.82], [-7.84, 4.51, 32.62], [-6.01, 4.06, 31.34], [-7.34, 2.73, 28.31], [-7.86, 4.53, 27.06], [-6.04, 4.08, 25.81], [-7.29, 2.74, 22.65], [-7.83, 4.51, 21.41], [-5.95, 4.12, 20.17], [-6.54, 5.86, 33.82], [-3.93, -3.16, 32.62], [-5.23, 7.21, 31.34], [-6.56, 5.89, 28.31], [-3.96, -3.14, 27.06], [-5.26, 7.24, 25.81], [-6.56, 5.87, 22.65], [-3.98, -3.15, 21.45], [-5.29, 7.25, 20.21], [-3.41, 6.76, 33.82], [-3.93, 8.57, 32.62], [-9.92, -0.01, 31.34], [-3.43, 6.79, 28.31], [-3.96, 8.59, 27.06], [-9.95, 0.02, 25.81], [-3.42, 6.77, 22.72], [-3.95, 8.55, 21.51], [-9.92, -0.04, 20.23], [-8.1, -0.46, 33.82], [-8.62, 1.35, 32.62], [-6.8, 0.9, 31.34], [-8.12, -0.43, 28.31], [-8.64, 1.37, 27.06], [-6.82, 0.92, 25.81], [-8.09, -0.43, 22.72], [-8.6, 1.34, 21.47], [-6.73, 0.94, 20.2], [-4.19, 3.61, 33.82], [-4.71, 5.41, 32.62], [-2.89, 4.96, 31.34], [-4.22, 3.63, 28.31], [-4.74, 5.43, 27.06], [-2.91, 4.98, 25.81], [-4.17, 3.63, 22.69], [-4.7, 5.43, 21.48], [-2.84, 4.98, 20.23], [-8.88, -3.61, 33.82], [-9.4, -1.81, 32.62], [-7.58, -2.26, 31.34], [-8.91, -3.59, 28.31], [-9.43, -1.79, 27.06], [-7.6, -2.24, 25.81], [-8.86, -3.62, 22.72], [-9.39, -1.8, 21.53], [-7.6, -2.23, 20.23], [-5.75, -2.71, 33.82], [-6.28, -0.91, 32.62], [-4.45, -1.36, 31.34], [-5.78, -2.69, 28.31], [-6.3, -0.88, 27.06], [-4.48, -1.34, 25.81], [-5.77, -2.7, 22.69], [-6.28, -0.86, 21.51], [-4.48, -1.29, 20.23], [-4.97, 0.45, 33.82], [-5.5, 2.25, 32.62], [-3.67, 1.8, 31.34], [-5.0, 0.47, 28.31], [-5.52, 2.27, 27.06], [-3.69, 1.82, 25.81], [-4.97, 0.49, 22.71], [-5.45, 2.3, 21.45], [-3.59, 1.81, 20.23], [-1.85, 1.35, 33.82], [-2.37, 3.15, 32.62], [-8.36, -5.42, 31.34], [-1.87, 1.37, 28.31], [-2.39, 3.18, 27.06], [-8.38, -5.4, 25.81], [-1.81, 1.34, 22.71], [-2.33, 3.15, 21.5], [-8.35, -5.48, 20.2]], "relaxed_positions_A": [[-6.25, -3.61, 6.5], [-6.25, -5.42, 7.66], [-4.69, -4.51, 8.87], [-6.25, -3.61, 11.04], [-4.69, -4.51, 13.19], [-6.26, -5.42, 14.41], [-6.23, -3.64, 15.66], [-6.84, 5.87, 17.9], [-7.81, -0.9, 6.5], [-7.81, -2.71, 7.66], [-6.25, -1.8, 8.87], [-7.82, -0.9, 11.04], [-6.24, -1.83, 13.19], [-7.81, -2.74, 14.43], [-7.81, -0.94, 15.62], [-5.96, -1.86, 17.87], [-9.38, 1.8, 6.5], [-9.38, -0.0, 7.66], [-7.81, 0.9, 8.87], [-9.38, 1.8, 11.04], [-7.81, 0.89, 13.19], [-9.35, 0.02, 14.43], [-9.36, 1.84, 15.65], [-8.2, 0.56, 17.86], [-4.69, -0.9, 6.5], [-4.69, -2.71, 7.66], [-3.12, -1.8, 8.87], [-4.69, -0.9, 11.04], [-3.12, -1.8, 13.19], [-4.67, -2.73, 14.43], [-4.67, -0.93, 15.63], [-2.95, -1.78, 17.88], [-6.25, 1.8, 6.5], [-6.25, -0.0, 7.66], [-4.69, 0.9, 8.87], [-6.25, 1.8, 11.04], [-4.7, 0.89, 13.19], [-6.25, -0.02, 14.42], [-6.28, 1.77, 15.65], [-4.75, 0.72, 17.88], [-7.81, 4.51, 6.5], [-7.81, 2.71, 7.66], [-6.25, 3.61, 8.87], [-7.82, 4.51, 11.04], [-6.25, 3.6, 13.19], [-7.81, 2.71, 14.4], [-7.81, 4.52, 15.63], [-7.18, 2.98, 17.91], [-3.12, 1.8, 6.5], [-3.12, -0.0, 7.66], [-1.56, 0.9, 8.87], [-3.13, 1.8, 11.04], [-1.57, 0.91, 13.19], [-3.13, 0.0, 14.41], [-3.17, 1.8, 15.63], [-1.7, 1.06, 17.88], [-4.69, 4.51, 6.5], [-4.69, 2.71, 7.66], [-3.12, 3.61, 8.87], [-4.69, 4.51, 11.04], [-3.15, 3.61, 13.2], [-4.72, 2.71, 14.43], [-4.73, 4.52, 15.66], [-3.4, 3.38, 17.87], [-6.25, 7.22, 6.5], [-6.25, 5.41, 7.66], [-4.69, 6.32, 8.87], [-6.25, 7.22, 11.04], [-4.69, 6.33, 13.19], [-6.26, 5.43, 14.4], [-6.2, 7.22, 15.64], [-4.23, 6.18, 17.86], [-7.81, -6.32, 6.5], [-10.94, 2.71, 7.66], [-9.37, 3.61, 8.87], [-7.82, -6.32, 11.04], [-9.38, 3.61, 13.19], [-7.81, -8.09, 14.43], [-7.84, -6.27, 15.65], [-6.34, -6.11, 17.9], [-1.56, 4.51, 6.5], [-1.56, 2.71, 7.66], [-7.81, -4.51, 8.87], [-1.56, 4.51, 11.04], [-7.83, -4.52, 13.19], [-1.59, 2.72, 14.43], [-1.6, 4.53, 15.62], [-7.92, -4.01, 17.85], [-3.12, 7.22, 6.5], [-3.12, 5.41, 7.66], [-9.37, -1.8, 8.87], [-3.13, 7.22, 11.04], [-9.38, -1.81, 13.19], [-3.16, 5.43, 14.43], [-3.1, 7.25, 15.62], [-9.39, -1.8, 17.86], [-1.56, -0.9, 6.5], [-4.69, 8.12, 7.66], [-3.12, 9.02, 8.87], [-1.56, -0.9, 11.04], [-3.12, 9.04, 13.19], [-4.67, 8.15, 14.42], [-1.56, -0.86, 15.63], [-3.21, 9.39, 17.87], [-6.42, -5.88, 33.93], [-6.95, -4.08, 32.73], [-5.12, -4.53, 31.45], [-6.45, -5.86, 28.42], [-6.97, -4.05, 27.17], [-5.15, -4.51, 25.92], [-6.52, -5.89, 22.67], [-7.07, -4.06, 21.5], [-5.32, -4.49, 20.19], [-2.52, -1.82, 33.93], [-3.04, -0.02, 32.73], [-1.21, -0.47, 31.45], [-2.54, -1.8, 28.42], [-3.06, 0.01, 27.17], [-1.24, -0.45, 25.92], [-2.65, -1.82, 22.74], [-3.15, 0.01, 21.55], [-1.36, -0.5, 20.26], [-10.33, 1.79, 33.93], [-7.73, -7.24, 32.73], [-9.03, 3.14, 31.45], [-10.36, 1.81, 28.42], [-7.75, -7.21, 27.17], [-9.05, 3.16, 25.92], [-10.43, 1.79, 22.7], [-7.82, -7.26, 21.49], [-9.11, 3.08, 20.19], [-7.21, 2.69, 33.93], [-7.73, 4.49, 32.73], [-5.9, 4.04, 31.45], [-7.23, 2.72, 28.42], [-7.75, 4.52, 27.17], [-5.93, 4.07, 25.92], [-7.3, 2.74, 22.67], [-7.84, 4.52, 21.46], [-5.96, 4.14, 20.19], [-6.42, 5.85, 33.93], [-3.82, -3.18, 32.73], [-5.12, 7.2, 31.45], [-6.45, 5.87, 28.42], [-3.84, -3.15, 27.17], [-5.15, 7.23, 25.92], [-6.56, 5.87, 22.67], [-3.98, -3.14, 21.49], [-5.31, 7.26, 20.22], [-3.3, 6.75, 33.93], [-3.82, 8.56, 32.73], [-9.81, -0.02, 31.45], [-3.32, 6.78, 28.42], [-3.84, 8.58, 27.17], [-9.83, 0.01, 25.92], [-3.42, 6.77, 22.72], [-3.95, 8.55, 21.52], [-9.93, -0.03, 20.22], [-7.99, -0.47, 33.93], [-8.51, 1.34, 32.73], [-6.68, 0.89, 31.45], [-8.01, -0.44, 28.42], [-8.53, 1.36, 27.17], [-6.71, 0.91, 25.92], [-8.1, -0.43, 22.72], [-8.61, 1.35, 21.5], [-6.72, 0.96, 20.22], [-4.08, 3.59, 33.93], [-4.6, 5.4, 32.73], [-2.78, 4.95, 31.45], [-4.1, 3.62, 28.42], [-4.63, 5.42, 27.17], [-2.8, 4.97, 25.92], [-4.17, 3.64, 22.71], [-4.71, 5.43, 21.51], [-2.85, 4.99, 20.23], [-8.77, -3.63, 33.93], [-9.29, -1.82, 32.73], [-7.47, -2.27, 31.45], [-8.79, -3.6, 28.42], [-9.32, -1.8, 27.17], [-7.49, -2.25, 25.92], [-8.86, -3.61, 22.73], [-9.4, -1.8, 21.55], [-7.61, -2.22, 20.23], [-5.64, -2.72, 33.93], [-6.17, -0.92, 32.73], [-4.34, -1.37, 31.45], [-5.67, -2.7, 28.42], [-6.19, -0.9, 27.17], [-4.36, -1.35, 25.92], [-5.78, -2.69, 22.71], [-6.29, -0.86, 21.52], [-4.48, -1.29, 20.26], [-4.86, 0.44, 33.93], [-5.38, 2.24, 32.73], [-3.56, 1.79, 31.45], [-4.89, 0.46, 28.42], [-5.41, 2.26, 27.17], [-3.58, 1.81, 25.92], [-4.98, 0.49, 22.73], [-5.46, 2.3, 21.48], [-3.6, 1.81, 20.27], [-1.74, 1.34, 33.93], [-2.26, 3.14, 32.73], [-8.25, -5.43, 31.45], [-1.76, 1.36, 28.42], [-2.28, 3.16, 27.17], [-8.27, -5.41, 25.92], [-1.81, 1.35, 22.73], [-2.32, 3.16, 21.52], [-8.35, -5.49, 20.22]], "largest_force_eV_per_A": 0.037}, "notes_on_the_results": {"warnings": ["Alone, the slab of Sc₂C has rearranged, moving an atom of Sc by 1.8 Å. Its bare levels are that slab's, and the work is measured against it."]}, "run_times": ["structure search with the learned potential PET-MAD and D3 (212 atoms): 204 s on 16 vCPUs (AMD EPYC).", "r²SCAN+rVV10 relaxation of a slab in our DFT code, 3 runs (104 to 212 atoms): 47 to 855 s each on 16 vCPUs (AMD EPYC, Intel Xeon).", "r²SCAN+rVV10 single point of a slab in our DFT code (212 atoms): 639 s on 60 vCPUs (AMD EPYC).", "r²SCAN+rVV10 single point of a slab in our DFT code, 2 runs (104 atoms): 43 to 103 s each on 16 vCPUs (AMD EPYC, Intel Xeon).", "r²SCAN+rVV10 relaxation of a slab in our DFT code, 2 runs (108 to 212 atoms): 895 to 3,257 s each on 16 vCPUs (Intel Xeon).", "r²SCAN+rVV10 single point of a slab in our DFT code (108 atoms): 528 s on 16 vCPUs (Intel Xeon).", "r²SCAN+rVV10 single point of a slab in our DFT code (212 atoms): 881 s on 60 vCPUs (AMD EPYC)."]}